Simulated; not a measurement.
{"formula": "SrMgSn(PO4)2", "space_group": "P-1", "property": "Mössbauer parameters", "of": {"nucleus": "119Sn"}, "method": {"name": "r²SCAN", "program": "dft", "known_error": "In our tests its isomer shifts missed 27 measured ones by 0.12 mm/s on average, and its splittings were typically a quarter off, and too large for tin(II)."}, "notes": ["The parameters are for atoms at rest. Velocities are for the γ ray of 23.87 keV. The splitting has the sign of eQVzz, for the excited level's tabulated quadrupole moment Q of −132 mb (Stone, IAEA, INDC(NDS)-0833, 2021).", "The isomer shift is against CaSnO₃ or SnO₂, from the density at the nucleus by a straight line that is fitted to the measured shifts of 27 sites. How well it ranks similar crystals hasn't been tested.", "Spin–orbit coupling is left out, which can move the gradients at and beside Sn. In our tests it moved some heavy elements' by next to nothing, and Bi's in Bi₂Se₃ by over half.", "The remaining notes are on the crystal's structure and ground state.", "The gap in r²SCAN is typically 20 to 30% too narrow, by our tests."], "caution": "The crystal's structure or ground state is in some doubt; see the notes after the results.", "values": {"sites": {"Sn": {"isomer_shift_mm_per_s": 3.14, "quadrupole_splitting_mm_per_s": 2.1, "Vzz_1e21_V_per_m2": -25.1, "asymmetry": 0.18, "Vzz_axis": "at 39° to its shortest bond (to O)"}}}, "structure": {"cell": {"a": 5.392, "b": 8.338, "c": 10.251, "alpha": 119.42, "beta": 107.34, "gamma": 87.21}, "sites": [["Sr", "2i", 0.107, 0.2461, 0.5052], ["Mg", "2i", 0.3831, 0.19, 0.8863], ["Sn", "2i", -0.0181, 0.716, 0.878], ["P", "2i", 0.1814, 0.7302, 0.246], ["P", "2i", 0.4484, 0.754, 0.7361], ["O", "2i", 0.0513, 0.2975, 0.8994], ["O", "2i", 0.1625, 0.9044, 0.3923], ["O", "2i", 0.1404, 0.567, 0.2745], ["O", "2i", 0.312, 0.2564, 0.3198], ["O", "2i", 0.3124, 0.9256, 0.7532], ["O", "2i", 0.2394, 0.5892, 0.6327], ["O", "2i", 0.4424, 0.7242, 0.2132], ["O", "2i", 0.5859, 0.7683, 0.9012]], "relaxed_in": "r²SCAN", "starting_structure": "a calculated one from the Materials Project"}, "ground_state": {"method": "r²SCAN", "program": "dft", "energy_above_hull_meV_per_atom": 46, "magnetic_order": "none"}, "notes_on_the_results": {"notes": ["By Löwdin's projections, Sn's valence shell holds 1.68 s and 1.37 p electrons, of which the p orbital along the axis of Vzz holds 0.65 electrons, and the two across it 0.36 each on average. These counts move charge from anions to cations, so they compare only between sites with like neighbours, and to about 0.03 electron. In our tests such counts followed large changes of a gradient, but not always those of about 10%. In a few test crystals an s electron was worth about +3.6 mm/s of shift, and a p electron −0.4.", "The remaining notes are on the crystal's structure and ground state.", "The crystal's relaxation moved far from the starting structure."]}, "run_times": {"this_property": ["r²SCAN single point with electric field gradients (26 atoms, 112 k-points): 15 s on 16 vCPUs (AMD EPYC).", "r²SCAN single point (26 atoms, 112 k-points): 25 s on 16 vCPUs (AMD EPYC).", "Together these used 11 vCPU-minutes."]}}